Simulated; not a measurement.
{"formula": "AgZn2GaO4", "space_group": "I-42m", "property": "point defect", "of": {"defect": "Ag vacancy"}, "method": {"name": "DD-RSH-CAM supercell at one k-point, with the atoms held where r²SCAN left them after a search in PBEsol, and corrected for its size", "program": "VASP 6.6.1, with our DFT code for the band gap and the permittivities, and pydefect 0.10.1 for the correction"}, "notes": ["Charges from +1 to −1 were calculated, in a supercell of 64 atoms whose images lie 9.7 Å apart. There, at one mean-value k-point, away from Γ, VASP relaxed eight defect structures with PBEsol, and then, with r²SCAN, the best at each charge that the defect held. A relaxation stops, often at its first step in the second functional, once it is predicted to gain under 4 meV more in the first or 8 meV in the second, and that gain is counted. One that runs out of steps may have up to 50 meV left. The size correction (after Kumagai and Oba) uses a static permittivity of 9.4 to 10.9 by axis.", "In our tests on nine oxides of Zn, Cd or main-group metals, DD-RSH-CAM's gap was always wider than the measured one, by 0.7 eV on average. So this gap may be too wide, and levels may lie nearer one edge or both than is given.", "The remaining notes are on the crystal's structure and ground state.", "r²SCAN puts Cu's and Ag's filled d levels too high, so such a compound's gap is typically 0.8 to 1.5 eV too narrow, and can close."], "caution": "Some of these results are doubtful; see the notes after them.", "structure": {"cell": {"a": 4.84, "c": 8.588}, "sites": [["Ag", "2a", 0, 0, 0], ["Zn", "4d", 0, 0.5, 0.25], ["Ga", "2b", 0, 0, 0.5], ["O", "8i", 0.2091, 0.2091, 0.3637]], "relaxed_in": "r²SCAN", "starting_structure": "a calculated one from the Alexandria database"}, "values": {"host_band_gap_eV": 2.71, "stable_charges": [0, -1], "further_charges_may_be_stable": true, "transition_levels": [{"charges": "0/-1", "above_valence_band_eV": 1.09, "below_conduction_band_eV": 1.62}]}, "ground_state": {"method": "r²SCAN", "program": "our DFT code", "energy_above_hull_meV_per_atom": 79, "magnetic_order": "none"}, "notes_on_the_results": {"notes": ["VASP then ran DD-RSH-CAM on three of the defect's structures and on the perfect cell, with the atoms held. Those are the states that were stable in r²SCAN or might become so, and the hybrid hasn't tested any other charge. The valence-band top is the perfect cell's highest level, moved by r²SCAN's step from its k-point to the true top, and the gap of 2.7 eV is DD-RSH-CAM's by our DFT code. DD-RSH-CAM's share of exact exchange falls from 100% at short range to 20% at long range, which is the inverse of the crystal's electronic permittivity, and is half way between at 0.3 Å.", "As the Fermi level rises through the gap, the defect's charge goes from 0 to −1. (0/−1) lies 1.09 eV above the valence-band top and 1.62 eV below the conduction-band bottom. No positive state was found to be stable in the gap (but no starting structure put a second hole into the first one's distortion).", "Counting from the valence-band top, the study from r²SCAN's energies, in HSE06's gap of 1.6 eV, has (0/−1) at 0.84 eV. That puts (0/−1) 0.81 eV below HSE06's conduction-band bottom. That study's energy at a charge of 0 isn't plain r²SCAN's, whose self-interaction tends to spread a carrier. The trapped hole's energy is taken from its orbital, as calculated in the same structure without that carrier.", "At a charge of −1, its 4 nearest O (at first 2.31 Å away) move about 0.05 Å inwards. At a charge of 0, with one unpaired electron and 43% of the atoms' spin on one Ag, its 4 nearest O (at first 2.31 Å away) move by under 0.05 Å on average.", "At a charge of +1, DD-RSH-CAM leaves a force of 1.5 eV/Å, net of any in the perfect cell, on an atom of a localised state that misses being stable by 0.03 eV, so that state might gain up to some tenths of an eV by relaxing. With self-interaction taken out, the study in r²SCAN traps a hole 0.84 eV from the valence-band top, at a charge of 0. Methods can differ by half an eV or more on such a carrier, even on one structure.", "The study in r²SCAN has these doubts, which the hybrid hasn't tested. With the Fermi level at the valence-band top, Zn on Ag's site and a distant vacancy of Zn together cost 0.5 eV less, so there this vacancy may turn into such a pair."], "on_the_method": {"known_error": "This sort of defect wasn't checked systematically, but donors' levels deeper than 0.1 eV were 0.4 eV from measured ones on average, and anion vacancies' 0.2 eV."}}, "run_times": {"this_property": ["Our DFT code, r²SCAN DFPT permittivity and Born charges with their ground state (8 atoms, 432 k-points, 12×12×12 k-mesh for the density and further k-points of its own for the field's response): 97 s on 16 vCPUs (AMD EPYC).", "Our DFT code, RPA@r²SCAN dielectric matrix at one q-point with its ground state (8 atoms, 9 k-points, 903 empty bands, 150 eV screening cutoff): 13 s on 16 vCPUs (AMD EPYC).", "Our DFT code, DD-RSH-CAM single point (8 atoms, 6×6×6 k-mesh): 39 s on 16 vCPUs (AMD EPYC).", "Our DFT code, r²SCAN single point (8 atoms, 5×5×5 k-mesh): 4 s on 4 vCPUs (AMD EPYC 9R45).", "Our DFT code, HSE06 single point (8 atoms, 6×6×6 k-mesh): 22 s on 16 vCPUs (AMD EPYC).", "Our DFT code, r²SCAN single point with band energies (8 atoms, 6×6×6 k-mesh, bands at 4 k-points): 7 s on 4 vCPUs (AMD EPYC).", "Our DFT code, r²SCAN DFPT Γ-point phonons, permittivity and Born charges with their ground state (8 atoms, 432 k-points, 12×12×12 k-mesh for the density and further k-points of its own for the field's response): 2.1 min on 16 vCPUs (AMD EPYC).", "pydefect, finite-size charge corrections, 13 runs: 2 to 3 s each on 4 vCPUs, summing to 28 s.", "Its runs, timed or not, include those on the perfect crystal, and the semilocal search for the defect's structures."]}}